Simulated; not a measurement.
{"formula": "LiMnP3O9", "space_group": "P2_12_12_1", "property": "effective masses", "method": {"name": "r²SCAN+U without spin–orbit coupling or phonons, as the bare bands' conductivity masses, averaged over each edge's carriers at 300 K", "program": "The DFT code and BoltzTraP2 26.3.1"}, "notes": ["A carrier's mass is the harmonic mean over directions.", "The distance to the next band is the least at one k-point, among the states within 0.1 eV of the edge.", "The moments are held in their order, which a real crystal may have lost at 300 K. Another order, even of nearly the same energy, can halve or double a heavy mass.", "Values are capped at 50 mₑ. A heavier mass is only rough, and the interpolation's noise can make it far too light.", "These masses can depend strongly on the U, and with the same U two codes differed by a quarter in one of our tests. Real carriers in such a crystal may hop as small polarons, which are left out.", "Coordinates of k are in the reciprocal axes of the conventional cell.", "The remaining notes are on the crystal's structure and ground state.", "In our tests on oxides of divalent Mn or Ni, the gap in r²SCAN with a U was mostly too narrow, by up to 1.8 eV.", "r²SCAN+U can choose the wrong magnetic order, or give one to a crystal that really has none."], "caution": "Some of these results are doubtful; see the notes after them.", "structure": {"cell": {"a": 8.455, "b": 8.672, "c": 8.765}, "sites": [["Li", "4a", 0.1527, 0.1359, 0.3847], ["Mn", "4a", 0.1275, 0.8565, 0.1626], ["P", "4a", 0.0274, 0.3224, 0.6815], ["P", "4a", 0.1906, 0.4767, 0.1889], ["P", "4a", 0.1996, 0.8073, 0.5632], ["O", "4a", 0.0392, 0.773, 0.6557], ["O", "4a", 0.091, 0.6073, 0.1342], ["O", "4a", 0.105, 0.8775, 0.9166], ["O", "4a", 0.1284, 0.3812, 0.3179], ["O", "4a", 0.1284, 0.1958, 0.6193], ["O", "4a", 0.1374, 0.4633, 0.734], ["O", "4a", 0.1571, 0.8624, 0.4082], ["O", "4a", 0.1919, 0.0968, 0.1585], ["O", "4a", 0.2306, 0.3641, 0.0483]], "relaxed_in": "r²SCAN+U (U = 1.7 eV on Mn)", "starting_structure": "a calculated one from the Materials Project"}, "values": {"electron_mass_mₑ": 0.53, "electron_masses_by_direction_mₑ": {"along b": 0.52, "along a": 0.53, "along c": 0.54}, "electron_density_of_states_mass_mₑ": 0.52, "effective_density_of_conduction_states_at_300_K_per_cm3": 9.5e+18, "conduction_bottom_at": "Γ", "distance_to_the_next_conduction_band_of_its_spin_eV": 0.66, "hole_mass_mₑ": 31, "hole_masses_by_direction_mₑ": {"along a": 14, "along c": 42, "along b": "over 50"}, "hole_density_of_states_mass_mₑ": 14, "effective_density_of_valence_states_at_300_K_per_cm3": 1.3e+21, "valence_top_at": "zone-boundary point k = (0, 0.5, 0.5)", "distance_to_the_next_valence_band_of_its_spin_eV": 0.0}, "ground_state": {"method": "r²SCAN+U", "program": "dft", "energy_above_hull_meV_per_atom": 0, "magnetic_order": "antiferromagnetic", "kind_of_order_is_decided_in_this_method": false}, "notes_on_the_results": {"notes": ["Holes, whose edge lies at the zone-boundary point k = (0, 0.5, 0.5): 14.2 mₑ along a, 41.6 along c and 540 along b, with a harmonic mean of 31.1. Their density-of-states mass, with all bands and valleys, is 14.0 mₑ. At the edge's own wavevector, the next band of its spin lies 0.09 eV lower. Among the states within 0.1 eV of the edge, that vertical distance falls to zero.", "The remaining notes are on the crystal's structure and ground state.", "Learned potentials relaxed some other structures of this formula and put them higher, and DFT didn't calculate them, so one may still be lower.", "The magnetic order is undecided, since the lowest states are too close to rank with confidence.", "The gap depends on the order: in r²SCAN+U and on the same k-points, another state, with a net moment of 5.0 μB per formula unit, has a gap that is 0.17 eV narrower."], "on_the_method": {"known_error": "We have no test on magnets or on bands as narrow as its holes', whose masses depend strongly on the functional and the U, and whose real carriers often hop as small polarons."}}, "run_times": {"this_property": ["r²SCAN+U single point with band energies, 6 runs (56 atoms, 54 k-points, spin-polarised): from 58 s (bands at 1 k-point) to 12 min (bands at 320 k-points) on 16 vCPUs (AMD EPYC), summing to 33 min.", "BoltzTraP2, band interpolation and Boltzmann transport (56 atoms, 10 bands, 272 irreducible k-points): 5 s on 4 vCPUs (AMD EPYC).", "Together these used 8.7 vCPU-hours."]}}